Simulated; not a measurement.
{"material": "amorphous Al₀.₇Ti₀.₃O₁.₆₅ on GaN", "family": "amorphous insulators on GaN and silicon carbide", "design": {"channel": "GaN", "host": "Al", "guest": "Ti", "share": 0.3, "nitrogen": 0}, "what": "band alignment of amorphous Al₀.₇Ti₀.₃O₁.₆₅ on GaN(0001)", "method": "The line-up is the mean of 10 stacks in r²SCAN, and the insulator's edges are the median of 6 vibrating cells in dielectric-dependent PBE0. All were quenched with the learned potential PET-MAD. The channel's edges are HSE06's, with spin–orbit coupling. The code is our DFT code, but for the channel's lattice and spin–orbit shift and the permittivity, which are VASP's. The interfaces are abrupt, with no interlayer. A stack has a gap if r²SCAN gives it over 0.3 eV at its one k-point. The others are averaged in, and the barriers are unsound if they are the majority. The optical permittivity is from r²SCAN in VASP.", "check_against_measurements": {"summary": "Barriers for holes were compared with 18 photoemission values from three groups, mostly of simple oxides on GaN. A change of insulator within one group's values was 0.63 eV off, against 1.03 eV for predicting no change, but among the metal oxides alone it was hardly better than predicting no change. Barriers for electrons failed the same check (1.6 eV off, no better than no change), and oxynitrides, the interface's own dipole and the other properties are unchecked.", "properties": {"barrier for holes": {"bar": "missed, with an error in a change of 0.63 eV, where 0.5 was allowed and predicting no change gives 1.03", "least_change_taken_as_resolved": "0.65 eV"}}, "failed": {"barrier for electrons": "an error in a change of 1.63 eV, against a bar of 0.50 and 1.60 for predicting no change"}}, "known_limit": "Against 12 measured cases on GaN and SiC, ten of this method's conduction edges were within about 0.8 eV, as often high as low. MgO's was about 3 eV too low, and that of an oxide of Al and Ti 1.5 eV too high. So a change in the barrier for electrons between insulators was no better than predicting none.", "caveats": ["By our own rule, a cell is partly crystallised if its cations' strongest Bragg peak is over half a perfect crystal's. Glassy ones have 0.15 to 0.4 of it, and some lie between.", "The hybrid's gaps of these glasses can miss those of real films by about 2 eV either way. Silica's is 9.9 eV against a measured 8.9 (Afanas'ev and Stesmans, 2000), and MgO's barriers on GaN are 2.3 eV for holes and 0.1 for electrons, against a measured 1.2 and 2.8 (Supardan and colleagues, 2019)."], "why_null": "On GaN, this method put the conduction edge about 3 eV too low for MgO, and 1.5 eV too high for an oxide of Al and Ti, so it gives no barrier for electrons for insulators like those.", "against_photoemission": "This very pair wasn't compared. In the check's Al₀.₆₄Ti₀.₃₆O₁.₆₈ on GaN, the insulator's conduction edge over the channel's valence edge is 1.55 eV above one group's measured value, and the barrier for holes is 0.66 eV above one group's measured value. This design may miss by another amount.", "percent_of_stacks_with_a_gap": 100.0, "channel_gap_ev": 3.154, "values": {"electron_barrier_ev": null, "hole_barrier_ev": 1.265, "insulator_gap_ev": 6.06, "density_g_cm3": 3.057, "optical_permittivity": 3.242}, "standard_errors_of_sampling": {"electron_barrier_ev": null, "hole_barrier_ev": 0.097, "insulator_gap_ev": 0.137, "density_g_cm3": 0.049, "optical_permittivity": 0.057}, "partly_crystallised_but_counted_with_the_rest": {"stacks": "0 of 10", "cells_of_the_glass": "0 of 6"}, "definitions": "The barrier for holes is the channel's valence edge less the insulator's, and that for electrons is the insulator's conduction edge less the channel's. By our own rule, the glass's valence edge passes over one filled level for every 20 anions, which in oxides usually puts it 0.2 to 0.7 eV under the highest, and with nitrogen can put it further. Its conduction edge passes over up to as many empty levels that are spread over fewer than ten atoms.", "run_times": ["r²SCAN and HSE06 on the channel's crystal in our DFT code (4 atoms): 11 s on 16 vCPUs (Intel Xeon).", "melt, quench and vibrations of the glass with PET-MAD, 6 runs (114 atoms): 2,612 to 3,048 s each on 4 vCPUs (AMD EPYC).", "r²SCAN relaxation of the glass in our DFT code, 6 runs (114 atoms): 104 to 600 s each on 16 vCPUs (AMD EPYC, Intel Xeon).", "levels of the glass in our DFT code, once with HSE06 and twice with dielectric-dependent PBE0, 6 runs (114 atoms): 201 to 953 s each on 16 vCPUs (AMD EPYC).", "melt and quench of the insulator on the channel with PET-MAD, 10 runs (299 atoms): 693 to 1,829 s each on 16 vCPUs (AMD EPYC, Intel Xeon).", "r²SCAN relaxation of the stack in our DFT code, 10 runs (389 atoms): 298 to 948 s each on 16 vCPUs (AMD EPYC, Intel Xeon)."]}